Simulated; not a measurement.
{"material": "Ca₃Au on GaN(10-10)", "family": "contacts to nitride semiconductors", "design": {"semiconductor": "GaN", "face": "(10-10)", "contact": "Ca3Au"}, "name": "Ca₃Au on GaN(10-10)", "semiconductor": "GaN", "semiconductor_face": "(10-10)", "contact": "Ca3Au", "contact_structure": "relaxed from COD 1510066", "contact_space_group": "Pnma", "spin": "none, so any magnetic order is left out", "terminating_element": null, "segregated_element": null, "method": "Periodic cells of alternating semiconductor and contact, each with two interfaces and its own orientation of the contact, which takes the strain. The learned potential PET-MAD chose each cell's endings and arrangement. Our DFT code then relaxed all but the semiconductor's middle in r²SCAN (PAW, 480 eV). A barrier joins r²SCAN's Fermi level to the bulk's HSE06 band edges through the electrostatic potential in that middle, with spin–orbit coupling in the valence edge. It and the interface energy are means of the cell's two interfaces. The interface energy is against the bulk semiconductor and the strained contact, whose strain energy is the learned potential's, at the chemical potentials given, which are in the middle of any range that is left free, and against the pure element for any added atoms. That with no reservoir has each cell at the potentials that favour it least, of those that the two crystals allow. A relaxation has settled once its forces are under 0.12 eV/Å and the next step promises under 0.03 eV, or once they are under 0.35 eV/Å and two steps have gained under 0.03 eV.", "check_against_measurements": {"summary": "This method failed its comparison with measurements on such contacts. Against published electron barriers of 13 contacts on GaN and AlN, it was 1.16 eV off (root mean square), though studies of n-type and p-type layers differ by more than that among themselves. Within one study, the difference between two contacts was 1.00 eV off, which is worse than the 0.42 eV of predicting none. AlGaN₂, BN, most compounds and interface energies are unchecked. That comparison came before the search was made to favour stoichiometric faces, and a rerun of most of its cases was still worse than predicting none. The calculated gaps of GaN and AlN are 3.15 and 5.61 eV, against a measured 3.43 (Liu et al., MRS Proceedings) and 6.02 (Physical Review B 82, 075208, 2010). So these values are this method's, and aren't known to be a real contact's.", "properties": {}}, "notes": ["with one cell, the barrier is that of the arrangement found, and another search could give a different one", "every interface is clean and at 0 K; the search lets the outer 3 to 4 Å of each crystal mix, which for a reactive metal can take up most or all of the contact, as that may be only 11 Å thick", "the search is short and can miss the lowest arrangement, and the barriers have no image lowering or band bending", "the k-mesh is shifted to leave out the zone's centre, so states at a band's very edge aren't sampled; a negative barrier means that the Fermi level lies in the band, and its size is rough", "VASP supplied the band edges' small steps from the k-mesh to the true extrema, and the spin–orbit shift", "in choosing the cells, any more or less N than a stoichiometric face has was priced at whichever end of the semiconductor's range of chemical potentials favours it least"], "electron_barrier_eV": 1.03, "hole_barrier_eV": 2.12, "hse06_band_gap_eV": 3.15, "interface_energy_J_per_m2": 0.13, "interface_energy_with_no_reservoir_J_per_m2": 0.49, "values_are": "means over the cells", "cells_without_a_result": 0, "barrier_standard_error_eV": 0.27, "barrier_standard_error_is": "from the 0.27 eV by which such a contact's cells usually scatter", "chemical_potentials_against_the_elements_eV": {"Ga": -0.65, "N": -0.65, "Ca": -0.33, "Au": -1.0}, "cells": [{"contact_face": "(100)", "contact_strains_percent": [4.8, -6.7], "area_angstrom2": 66.2, "formula": "Au11Ca28Ga64N66", "electron_barrier_eV": 1.03, "hole_barrier_eV": 2.12, "interface_energy_J_per_m2": 0.13, "k_mesh": [4, 4, 1], "largest_force_eV_per_angstrom": 0.094, "relaxation_settled": true, "thickest_mixed_layer_angstrom": 0.3, "contact_atoms": 39, "contact_atoms_over_3.6_angstrom_from_the_semiconductors": 23, "structure_from_the_learned_potential": {"lattice_angstrom": [[6.377, 0.0, 0.0], [0.0, 10.388, 0.0], [0.009, 2.486, 40.3]], "species": ["Ca", "Au", "Ca", "Au", "Au", "N", "Ca", "Ca", "Ca", "Ca", "Ga", "Ga", "N", "Ga", "N", "N", "Ga", "N", "N", "N", "N", "N", "Ga", "Ga", "Ga", "Ga", "Ga", "Ga", "N", "Ga", "Ga", "N", "N", "N", "N", "N", "N", "N", "Ga", "Ga", "Ga", "Ga", "Ga", "N", "Ga", "N", "Ga", "N", "Ga", "N", "Ga", "N", "Ga", "N", "Ga", "N", "Ga", "N", "Ga", "N", "Ga", "N", "Ga", "N", "Ga", "N", "Ga", "N", "Ga", "N", "Ga", "N", "Ga", "N", "Ga", "N", "Ga", "N", "Ga", "N", "Ga", "N", "Ga", "N", "Ga", "N", "Ga", "N", "Ga", "N", "Ga", "N", "Ga", "N", "Ga", "N", "Ga", "N", "Ga", "N", "Ga", "N", "Ga", "N", "Ga", "N", "Ga", "Ga", "Ga", "Ga", "N", "N", "N", "N", "N", "N", "N", "N", "Ga", "Ga", "Ga", "Ga", "Ga", "Ga", "Ga", "Ga", "N", "N", "N", "N", "N", "N", "N", "N", "Ga", "Ga", "Ga", "Ga", "Ca", "Ca", "Ca", "Ca", "N", "Au", "Au", "Ca", "Ca", "Au", "Ca", "Ca", "Ca", "Ca", "Au", "Ca", "Ca", "Au", "Ca", "Ca", "Ca", "Ca", "Au", "Ca", "Ca", "Au", "Ca", "Ca", "Ca", "Ca", "Au"], "cartesian_positions_angstrom": [[1.657, 0.216, -14.369], [1.234, 7.528, -14.353], [5.724, 5.365, -13.583], [4.592, 0.267, -13.295], [2.325, 5.383, -12.724], [1.599, 0.367, -12.076], [0.071, 8.784, -11.933], [3.163, 8.295, -11.987], [3.137, 2.51, -11.932], [0.055, 2.108, -11.795], [4.75, 5.123, -10.22], [1.618, 5.116, -10.245], [4.772, 3.153, -10.166], [4.746, 10.398, -10.144], [1.587, 3.149, -10.126], [4.776, 8.42, -10.173], [1.646, 10.404, -10.14], [1.609, 8.411, -10.136], [6.375, 5.786, -9.304], [0.002, 0.655, -9.245], [3.191, 5.799, -9.238], [3.194, 0.65, -9.182], [6.382, 7.749, -9.201], [3.19, 7.76, -9.156], [6.365, 2.628, -9.093], [3.186, 2.606, -9.103], [6.378, 5.201, -7.386], [6.376, 10.371, -7.376], [6.375, 8.411, -7.378], [3.19, 10.372, -7.338], [3.187, 5.194, -7.363], [3.192, 8.419, -7.348], [6.371, 3.247, -7.305], [3.188, 3.24, -7.309], [1.589, 5.835, -6.461], [4.786, 5.833, -6.462], [1.587, 0.632, -6.45], [4.789, 0.632, -6.446], [1.59, 7.789, -6.433], [4.789, 7.787, -6.43], [1.593, 2.589, -6.404], [4.78, 2.588, -6.399], [4.785, -0.002, -4.59], [4.784, 8.431, -4.604], [4.784, 5.199, -4.598], [4.782, 3.243, -4.59], [1.592, -0.002, -4.592], [1.592, 8.431, -4.607], [1.593, 5.198, -4.598], [1.593, 3.241, -4.593], [3.188, 7.792, -3.682], [3.188, 5.836, -3.682], [3.188, 2.599, -3.682], [3.188, 0.642, -3.682], [6.377, 7.792, -3.682], [6.377, 5.836, -3.682], [6.377, 2.599, -3.682], [6.377, 0.642, -3.682], [6.377, 0.002, -1.841], [6.377, 8.433, -1.841], [6.377, 5.196, -1.841], [6.377, 3.239, -1.841], [3.188, 0.002, -1.841], [3.188, 8.433, -1.841], [3.188, 5.196, -1.841], [3.188, 3.239, -1.841], [4.783, 7.792, -0.92], [4.783, 5.836, -0.92], [4.783, 2.599, -0.92], [4.783, 0.642, -0.92], [1.594, 7.792, -0.92], [1.594, 5.836, -0.92], [1.594, 2.599, -0.92], [1.594, 0.642, -0.92], [1.594, 0.002, 0.92], [1.594, 8.433, 0.92], [1.594, 5.196, 0.92], [1.594, 3.239, 0.92], [4.783, 0.002, 0.92], [4.783, 8.433, 0.92], [4.783, 5.196, 0.92], [4.783, 3.239, 0.92], [6.377, 7.792, 1.841], [6.377, 5.836, 1.841], [6.377, 2.599, 1.841], [6.377, 0.642, 1.841], [3.188, 7.792, 1.841], [3.188, 5.836, 1.841], [3.188, 2.599, 1.841], [3.188, 0.642, 1.841], [3.188, 0.002, 3.682], [3.188, 8.433, 3.682], [3.188, 5.196, 3.682], [3.188, 3.239, 3.682], [6.377, 0.002, 3.682], [6.377, 8.433, 3.682], [6.377, 5.196, 3.682], [6.377, 3.239, 3.682], [1.597, 7.791, 4.594], [1.596, 5.836, 4.604], [1.596, 2.604, 4.597], [1.594, 0.647, 4.588], [4.781, 7.791, 4.594], [4.781, 5.836, 4.606], [4.782, 2.604, 4.598], [4.782, 0.646, 4.589], [1.594, 10.385, 6.399], [4.782, 10.385, 6.4], [1.602, 5.2, 6.431], [4.78, 5.199, 6.434], [1.6, 8.43, 6.452], [4.781, 3.245, 6.459], [1.598, 3.246, 6.457], [4.776, 8.43, 6.452], [3.187, 0.658, 7.301], [6.375, 0.653, 7.303], [0.005, 5.832, 7.351], [3.189, 5.824, 7.381], [0.0, 7.785, 7.348], [0.003, 2.608, 7.364], [3.189, 2.613, 7.377], [3.189, 7.784, 7.382], [3.182, 10.424, 9.087], [0.004, 10.407, 9.092], [6.381, 5.177, 9.157], [3.198, 5.164, 9.203], [6.377, 8.448, 9.198], [0.002, 3.217, 9.243], [3.191, 8.452, 9.251], [3.19, 3.204, 9.282], [1.587, 0.557, 10.135], [4.78, 0.584, 10.13], [4.804, 5.817, 10.154], [1.594, 5.827, 10.179], [4.829, 7.812, 10.162], [1.556, 7.803, 10.159], [4.8, 2.55, 10.214], [1.588, 2.534, 10.226], [3.192, 9.936, 11.788], [6.313, 10.321, 11.896], [3.265, 6.172, 11.953], [6.391, 5.599, 12.002], [4.74, 8.172, 12.088], [1.128, 2.821, 12.708], [1.384, 8.058, 13.286], [3.982, 2.764, 13.767], [4.858, 8.165, 14.363], [0.403, 2.831, 15.309], [1.801, 6.032, 15.514], [1.732, 10.162, 15.49], [4.961, 1.024, 16.95], [5.034, 4.815, 16.758], [3.432, 8.102, 17.17], [1.591, 2.889, 18.012], [6.197, 8.071, 18.412], [4.361, 3.121, 19.138], [2.929, 6.134, 19.438], [2.718, 9.91, 19.472], [6.149, 4.87, 20.89], [5.857, 1.017, 20.711], [1.155, 7.851, 21.164], [3.019, 3.013, 21.836], [4.77, 8.009, 22.373], [0.281, 2.748, 23.027], [1.766, 6.309, 23.774], [1.792, 10.105, 23.098], [4.994, 0.752, 24.734], [4.946, 4.625, 24.693], [3.412, 8.444, 25.034]]}, "structure_relaxed_in_r2scan": {"lattice_angstrom": [[6.377, 0.0, 0.0], [0.0, 10.388, 0.0], [-0.034, 2.372, 40.252]], "species": ["Ca", "Au", "Ca", "Au", "Au", "N", "Ca", "Ca", "Ca", "Ca", "Ga", "Ga", "N", "Ga", "N", "N", "Ga", "N", "N", "N", "N", "N", "Ga", "Ga", "Ga", "Ga", "Ga", "Ga", "N", "Ga", "Ga", "N", "N", "N", "N", "N", "N", "N", "Ga", "Ga", "Ga", "Ga", "Ga", "N", "Ga", "N", "Ga", "N", "Ga", "N", "Ga", "N", "Ga", "N", "Ga", "N", "Ga", "N", "Ga", "N", "Ga", "N", "Ga", "N", "Ga", "N", "Ga", "N", "Ga", "N", "Ga", "N", "Ga", "N", "Ga", "N", "Ga", "N", "Ga", "N", "Ga", "N", "Ga", "N", "Ga", "N", "Ga", "N", "Ga", "N", "Ga", "N", "Ga", "N", "Ga", "N", "Ga", "N", "Ga", "N", "Ga", "N", "Ga", "N", "Ga", "N", "Ga", "Ga", "Ga", "Ga", "N", "N", "N", "N", "N", "N", "N", "N", "Ga", "Ga", "Ga", "Ga", "Ga", "Ga", "Ga", "Ga", "N", "N", "N", "N", "N", "N", "N", "N", "Ga", "Ga", "Ga", "Ga", "Ca", "Ca", "Ca", "Ca", "N", "Au", "Au", "Ca", "Ca", "Au", "Ca", "Ca", "Ca", "Ca", "Au", "Ca", "Ca", "Au", "Ca", "Ca", "Ca", "Ca", "Au", "Ca", "Ca", "Au", "Ca", "Ca", "Ca", "Ca", "Au"], "cartesian_positions_angstrom": [[1.693, 0.248, -14.339], [1.176, 7.524, -14.365], [5.681, 5.402, -13.517], [4.554, 0.291, -13.216], [2.305, 5.374, -12.716], [1.605, 0.397, -12.064], [0.077, 8.818, -11.935], [3.156, 8.263, -11.976], [3.122, 2.531, -11.894], [0.059, 2.148, -11.79], [4.754, 5.145, -10.273], [1.605, 5.124, -10.228], [4.774, 3.164, -10.142], [4.747, 10.422, -10.182], [1.587, 3.16, -10.098], [4.778, 8.423, -10.172], [1.648, 10.419, -10.138], [1.61, 8.428, -10.134], [6.375, 5.794, -9.277], [0.002, 0.667, -9.238], [3.189, 5.808, -9.236], [3.202, 0.663, -9.18], [6.378, 7.753, -9.212], [3.195, 7.767, -9.162], [6.36, 2.64, -9.09], [3.192, 2.622, -9.095], [6.375, 5.21, -7.392], [6.375, 10.378, -7.391], [6.375, 8.422, -7.374], [3.193, 10.379, -7.351], [3.19, 5.205, -7.376], [3.193, 8.429, -7.342], [6.372, 3.257, -7.291], [3.19, 3.252, -7.294], [1.592, 5.84, -6.455], [4.786, 5.841, -6.453], [1.589, 0.638, -6.449], [4.791, 0.639, -6.444], [1.59, 7.793, -6.44], [4.79, 7.793, -6.436], [1.592, 2.594, -6.408], [4.782, 2.594, -6.401], [4.785, -0.002, -4.599], [4.784, 8.432, -4.599], [4.784, 5.2, -4.606], [4.782, 3.244, -4.581], [1.592, -0.001, -4.601], [1.593, 8.432, -4.602], [1.593, 5.2, -4.607], [1.594, 3.243, -4.585], [3.188, 7.792, -3.682], [3.188, 5.836, -3.682], [3.188, 2.599, -3.682], [3.188, 0.642, -3.682], [6.377, 7.792, -3.682], [6.377, 5.836, -3.682], [6.377, 2.599, -3.682], [6.377, 0.642, -3.682], [6.377, 0.002, -1.841], [6.377, 8.433, -1.841], [6.377, 5.196, -1.841], [6.377, 3.239, -1.841], [3.188, 0.002, -1.841], [3.188, 8.433, -1.841], [3.188, 5.196, -1.841], [3.188, 3.239, -1.841], [4.783, 7.792, -0.92], [4.783, 5.836, -0.92], [4.783, 2.599, -0.92], [4.783, 0.642, -0.92], [1.594, 7.792, -0.92], [1.594, 5.836, -0.92], [1.594, 2.599, -0.92], [1.594, 0.642, -0.92], [1.594, 0.002, 0.92], [1.594, 8.433, 0.92], [1.594, 5.196, 0.92], [1.594, 3.239, 0.92], [4.783, 0.002, 0.92], [4.783, 8.433, 0.92], [4.783, 5.196, 0.92], [4.783, 3.239, 0.92], [6.377, 7.792, 1.841], [6.377, 5.836, 1.841], [6.377, 2.599, 1.841], [6.377, 0.642, 1.841], [3.188, 7.792, 1.841], [3.188, 5.836, 1.841], [3.188, 2.599, 1.841], [3.188, 0.642, 1.841], [3.188, 0.002, 3.682], [3.188, 8.433, 3.682], [3.188, 5.196, 3.682], [3.188, 3.239, 3.682], [6.377, 0.002, 3.682], [6.377, 8.433, 3.682], [6.377, 5.196, 3.682], [6.377, 3.239, 3.682], [1.596, 7.791, 4.601], [1.595, 5.836, 4.599], [1.594, 2.603, 4.606], [1.594, 0.647, 4.584], [4.781, 7.791, 4.601], [4.782, 5.837, 4.599], [4.782, 2.604, 4.604], [4.782, 0.647, 4.584], [1.592, 10.388, 6.406], [4.781, 10.385, 6.406], [1.596, 5.197, 6.435], [4.778, 5.2, 6.437], [1.597, 8.432, 6.447], [4.782, 3.247, 6.45], [1.592, 3.244, 6.453], [4.777, 8.43, 6.448], [3.187, 0.662, 7.293], [6.374, 0.658, 7.298], [0.0, 5.832, 7.347], [3.186, 5.831, 7.363], [0.001, 7.785, 7.362], [-0.006, 2.611, 7.381], [3.191, 2.615, 7.379], [3.185, 7.787, 7.387], [3.187, 10.438, 9.095], [-0.006, 10.419, 9.1], [6.378, 5.164, 9.167], [3.185, 5.157, 9.193], [6.375, 8.457, 9.194], [-0.007, 3.208, 9.249], [3.189, 8.466, 9.232], [3.192, 3.201, 9.25], [1.587, 0.568, 10.132], [4.779, 0.573, 10.137], [4.786, 5.824, 10.136], [1.588, 5.835, 10.157], [4.81, 7.811, 10.148], [1.564, 7.832, 10.183], [4.781, 2.563, 10.3], [1.597, 2.535, 10.196], [3.211, 9.933, 11.792], [6.323, 10.263, 11.884], [3.224, 6.095, 11.94], [6.354, 5.78, 11.965], [4.767, 8.141, 12.079], [1.284, 3.017, 12.678], [1.446, 8.081, 13.331], [4.122, 2.824, 13.714], [4.848, 8.137, 14.345], [0.393, 2.952, 15.286], [1.728, 6.002, 15.507], [1.736, 10.116, 15.544], [4.963, 1.063, 16.918], [4.948, 4.854, 16.801], [3.492, 7.961, 17.137], [1.629, 2.871, 17.962], [6.171, 8.079, 18.447], [4.354, 3.146, 19.144], [2.952, 6.137, 19.493], [2.756, 9.854, 19.418], [6.206, 4.854, 20.888], [5.9, 1.037, 20.672], [1.141, 7.826, 21.184], [3.016, 3.014, 21.798], [4.795, 8.003, 22.416], [0.339, 2.736, 23.036], [1.709, 6.364, 23.92], [1.804, 10.125, 23.069], [5.01, 0.76, 24.682], [4.905, 4.516, 24.687], [3.439, 8.547, 25.015]]}}], "notes_on_the_results": {"notes": ["the search could add or remove atoms at the chemical potentials given, as if from a reservoir, and the interface energy includes what that gained; had the two crystals been their only source, with pure elements left over, the same cells would give 0.49 J/m², or less if those elements reacted in turn"]}, "run_times": ["structure search with the learned potential PET-MAD (169 atoms): 963 s on 16 vCPUs (AMD EPYC).", "r²SCAN relaxation in our DFT code (169 atoms): 344 s on 16 vCPUs (AMD EPYC).", "r²SCAN single point in our DFT code (169 atoms): 1,599 s on 16 vCPUs (AMD EPYC)."]}